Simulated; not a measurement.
{"material": "ZrO2 with Al on 18.8% of the cation sites and compensating vacancies on 4.69% of the O sites, stress-free", "wanted": "its permittivity, stiffness and piezoelectric constants", "series": ["Fluorite oxides with 6 Al on cation sites and 3 anion vacancies, in a cell of 32 formula units, stress-free: the host changes", "ZrO2 with 2n Al on cation sites and n anion vacancies, in a cell of 32 formula units, stress-free: the number n changes", "ZrO2 with 6 X on cation sites and 3 anion vacancies, in a cell of 32 formula units, stress-free: the element X changes"], "method": "Plane-wave PAW DFT in our DFT code, at 0 K, in a neutral periodic cell of 32 formula units, Zr26Al6O61, with a smooth cutoff centred at 570 eV (510 in HSE06). Structures were searched with the learned potential PET-MAD, and relaxed on the forces of r²SCAN+rVV10. The cations are in one fixed quasi-random arrangement. Vacancies and guest anions are on the lowest sites that a search of each stress-free phase found. The search for the tetragonal phase leans against forms in which Hf and Zr lose their eighth bond, so such a form can lie lower. The cell's edges are relaxed and its angles held, but for the monoclinic one. Values in r²SCAN, PBEsol, LDA and HSE06 are each relaxed again in that functional, on its own lattice. Gaps are between the last filled and the first empty level on four k-points that include Γ, after a search for lower electronic states. Optical permittivities and Born charges are by perturbation theory, on k-points that our DFT code refines. The ions' harmonic response, the stiffness and the Berry phases are by finite differences on the k-point (¼, ¼, ¼), and in HSE06 on those four points.", "definitions": "Permittivities are relative and at fixed strain, stiffnesses are at fixed field, and piezoelectric constants are the proper ones. All are those of one domain, with no part from moving walls, hopping defects or a change of phase. Axes 1, 2 and 3 are x, y and z, which lie along or near each cell's a, b and c. In the polar phase a is the long axis, and c points along the polarisation as counted from the fluorite structure. The tetragonal phase has a cell like the fluorite's, and its fourfold axis is that of its largest shift, which is usually a. d33f is along c, with the plane across it clamped. A mean is a third of the trace. The effective polar frequency is that at which one vibration with all the Born charges' strength would give the ions' part of the permittivity. The shifts are means along axis 3, for a field or a strain along it, and linearity is tested only there. Coordinations are Hoppe's effective ones.", "known_errors": ["Mean errors of r²SCAN+rVV10 against measurements at room temperature, with marks that were set beforehand: monoclinic and polar fluorites' static permittivity, 17% on 4 values (mark 25%); bulk yttria-stabilised zirconia's static permittivity, 21% on 4 values (mark 20%) and 44% on 1 change with doping, which misses; doped tetragonal and cubic films' static permittivity, 41% on 6 values (mark 25%), which misses; yttria-stabilised zirconia's optical permittivity, 9% on 1 value (mark 10%).", "For HfO2 and its alloys alone, the sizes were off by these amounts: static permittivity −31 to +145% (8 values).", "For ZrO2 and its alloys alone, the sizes were off by these amounts: static permittivity −11 to +27% (6 values); optical permittivity +9% (1 value).", "Laboratories differ by up to about half on these permittivities. Stiffnesses, piezoelectric constants, strained films and uncompensated vacancies weren't checked against measurements.", "Against denser k-meshes, in one or two doped cells, the semilocal permittivities, stiffnesses and e33 moved by 0.2% at most, and the shears' e by under 2%, but the one k-point splits tetragonal HfO2's two equal principal values by up to 6%.", "In 16 polar cells VASP, along our DFT code's patterns of shifts, differed on average by 2.9% in the ions' part of ε33, 3.7% in e33 and 0.6% in C33.", "In 3 doped hafnias, the standard deviation between two or three quasi-random arrangements was 0 to 2% in the monoclinic phase's mean static permittivity, 1 to 5% in the polar one's, 18 to 39% in the tetragonal one's and 7 to 43% in e33.", "In 5 doped zirconias, the standard deviation between two or three quasi-random arrangements was 0 to 1% in the monoclinic phase's mean static permittivity, 1 to 10% in the polar one's, 2 to 7% in the tetragonal one's and 3 to 32% in e33."], "doubts": ["Some of these results are doubtful; see the notes after them."], "phases": {"polar orthorhombic (Pca2₁)": {"mean_static_permittivity": {"r²SCAN+rVV10": 25.5, "r²SCAN": 26.4, "PBEsol": 28.4, "LDA": 25.8, "HSE06": 26.1}, "static_permittivity_11_22_33": {"r²SCAN+rVV10": [19.7, 26.0, 30.9], "r²SCAN": [20.0, 27.0, 32.3], "PBEsol": [21.3, 28.5, 35.5], "LDA": [20.4, 25.9, 31.2], "HSE06": [19.6, 27.0, 31.8]}, "mean_optical_permittivity": {"r²SCAN+rVV10": 4.68, "r²SCAN": 4.66, "PBEsol": 5.1, "LDA": 5.09, "HSE06": 4.36}, "e33_C_per_m2": {"r²SCAN+rVV10": -0.57, "r²SCAN": -0.55, "PBEsol": -1.29, "LDA": -0.6, "HSE06": -0.66}, "e31_C_per_m2": {"r²SCAN+rVV10": -0.08, "r²SCAN": -0.44, "PBEsol": -0.44, "LDA": 0.52, "HSE06": -0.74}, "e32_C_per_m2": {"r²SCAN+rVV10": -0.99, "r²SCAN": -1.03, "PBEsol": -1.44, "LDA": -0.72, "HSE06": -0.93}, "e15_C_per_m2": {"r²SCAN+rVV10": 0.07, "r²SCAN": 0.0, "PBEsol": 0.06, "LDA": 0.22, "HSE06": -0.03}, "e24_C_per_m2": {"r²SCAN+rVV10": 1.17, "r²SCAN": 1.13, "PBEsol": 1.02, "LDA": 1.14, "HSE06": 1.34}, "d33_pm_per_V": {"r²SCAN+rVV10": -0.6, "r²SCAN": -0.2, "PBEsol": -2.1, "LDA": -1.1, "HSE06": -0.8}, "d31_pm_per_V": {"r²SCAN+rVV10": 2.2, "r²SCAN": 0.6, "PBEsol": 3.5, "LDA": 4.5, "HSE06": -1.3}, "d32_pm_per_V": {"r²SCAN+rVV10": -3.1, "r²SCAN": -2.8, "PBEsol": -4.8, "LDA": -3.0, "HSE06": -0.9}, "d15_pm_per_V": {"r²SCAN+rVV10": 1.9, "r²SCAN": 0.7, "PBEsol": 2.9, "LDA": 4.5, "HSE06": 0.3}, "d24_pm_per_V": {"r²SCAN+rVV10": 22.4, "r²SCAN": 21.2, "PBEsol": 20.4, "LDA": 25.1, "HSE06": 29.7}, "d33f_pm_per_V": {"r²SCAN+rVV10": -1.22, "r²SCAN": -1.17, "PBEsol": -3.17, "LDA": -1.26, "HSE06": -1.44}, "C11_C22_C33_GPa": {"r²SCAN+rVV10": [273, 344, 366], "r²SCAN": [256, 340, 360], "PBEsol": [265, 327, 336], "LDA": [280, 363, 368], "HSE06": [246, 331, 365]}, "C23_C13_C12_GPa": {"r²SCAN+rVV10": [136, 94, 138], "r²SCAN": [132, 86, 129], "PBEsol": [122, 86, 121], "LDA": [145, 97, 151], "HSE06": [135, 78, 133]}, "C44_C55_C66_GPa": {"r²SCAN+rVV10": [54, 55, 82], "r²SCAN": [55, 52, 79], "PBEsol": [57, 49, 77], "LDA": [47, 53, 80], "HSE06": [49, 51, 79]}, "Hill_bulk_and_shear_moduli_GPa": {"r²SCAN+rVV10": [186, 75], "r²SCAN": [178, 73], "PBEsol": [172, 70], "LDA": [193, 72], "HSE06": [175, 70]}, "gap_eV": {"r²SCAN+rVV10": 4.03, "r²SCAN": 4.05, "PBEsol": 3.6, "LDA": 3.58, "HSE06": 5.22}, "lattice_constants_A": {"r²SCAN+rVV10": [5.209, 5.01, 5.052], "r²SCAN": [5.231, 5.018, 5.064], "PBEsol": [5.208, 4.986, 5.048], "LDA": [5.137, 4.973, 5.002], "HSE06": [5.22, 5.001, 5.051]}, "what_explains_them_in_r²SCAN+rVV10": {"volume_per_cation_site_A3": 32.96, "density_g_per_cm3": 5.526, "by_element": {"Al": {"coordination": 4.6, "bond_A": 1.855, "bader_charge_e": 2.59, "mean_born_charge_e": 3.28, "shift_against_O_pm_per_MV_per_cm": 0.57, "shift_against_O_pm_per_percent_of_strain": -0.89}, "Zr": {"coordination": 6.4, "bond_A": 2.13, "bader_charge_e": 2.68, "mean_born_charge_e": 5.22, "shift_against_O_pm_per_MV_per_cm": 1.21, "shift_against_O_pm_per_percent_of_strain": -0.46}, "O": {"coordination": 3.0, "bond_A": 2.065, "bader_charge_e": -1.4, "mean_born_charge_e": -2.55}}, "largest_shear_stress_that_the_held_shape_leaves_GPa": 2.5, "anions'_mean_polar_shift_A": 0.178, "vacancies'_and_guest_anions'_sites": [{"what": "anion vacancy", "bonded_sites": ["Al", "Al", "Zr"], "nearest_dopant_A": 2.0, "nearest_vacancy_A": 4.1}, {"what": "anion vacancy", "bonded_sites": ["Al", "Zr", "Zr", "Zr"], "nearest_dopant_A": 2.2, "nearest_vacancy_A": 3.1}, {"what": "anion vacancy", "bonded_sites": ["Al", "Zr", "Zr"], "nearest_dopant_A": 2.1, "nearest_vacancy_A": 3.1}], "effective_polar_frequency_per_cm": 289, "ions'_part_of_the_permittivity_33": {"linear": 26.2, "between fields of ±1 MV/cm": 26.3}, "with_the_ions_clamped": {"e33_C_per_m2": 0.42, "C33_GPa": 433}, "ions'_part_of_e33_C_per_m2": {"linear": -0.99, "between strains of ±0.5%": -1.0}}}, "tetragonal (P4₂/nmc)": {"mean_static_permittivity": {"r²SCAN+rVV10": 24.9, "r²SCAN": 25.7, "PBEsol": 27.2, "LDA": 25.3, "HSE06": 24.1}, "static_permittivity's_principal_values": {"r²SCAN+rVV10": [20.2, 26.5, 28.1], "r²SCAN": [20.6, 27.2, 29.3], "PBEsol": [21.8, 28.2, 31.5], "LDA": [20.8, 27.1, 28.1], "HSE06": [19.6, 24.9, 27.7]}, "mean_optical_permittivity": {"r²SCAN+rVV10": 4.66, "r²SCAN": 4.63, "PBEsol": 5.06, "LDA": 5.05, "HSE06": 4.33}, "Hill_bulk_and_shear_moduli_GPa": {"r²SCAN+rVV10": [181, 66]}, "gap_eV": {"r²SCAN+rVV10": 4.07, "r²SCAN": 4.07, "PBEsol": 3.62, "LDA": 3.65, "HSE06": 5.24}, "lattice_constants_A": {"r²SCAN+rVV10": [5.167, 5.012, 5.063], "r²SCAN": [5.188, 5.022, 5.075], "PBEsol": [5.154, 5.005, 5.058], "LDA": [5.1, 4.968, 5.017], "HSE06": [5.176, 5.007, 5.065]}, "share_of_Hf_and_Zr_with_eight_bonds_of_those_that_vacancies_allow": {"r²SCAN+rVV10": 0.55, "r²SCAN": 0.55, "PBEsol": 0.55, "LDA": 0.62, "HSE06": 0.55}, "what_explains_them_in_r²SCAN+rVV10": {"volume_per_cation_site_A3": 32.78, "density_g_per_cm3": 5.556, "by_element": {"Al": {"coordination": 4.6, "bond_A": 1.85, "bader_charge_e": 2.59, "mean_born_charge_e": 3.26, "shift_against_O_pm_per_MV_per_cm": 0.75}, "Zr": {"coordination": 6.5, "bond_A": 2.137, "bader_charge_e": 2.68, "mean_born_charge_e": 5.18, "shift_against_O_pm_per_MV_per_cm": 1.01}, "O": {"coordination": 3.0, "bond_A": 2.068, "bader_charge_e": -1.4, "mean_born_charge_e": -2.53}}, "largest_shear_stress_that_the_held_shape_leaves_GPa": 0.8, "anions'_mean_tetragonal_shift_along_a_b_c_A": [0.32, 0.03, 0.04], "vacancies'_and_guest_anions'_sites": [{"what": "anion vacancy", "bonded_sites": ["Al", "Al", "Al", "Zr"], "nearest_dopant_A": 2.1, "nearest_vacancy_A": 3.6}, {"what": "anion vacancy", "bonded_sites": ["Al", "Zr", "Zr", "Zr"], "nearest_dopant_A": 2.4, "nearest_vacancy_A": 3.6}, {"what": "anion vacancy", "bonded_sites": ["Al", "Zr", "Zr", "Zr"], "nearest_dopant_A": 2.4, "nearest_vacancy_A": 5.6}], "effective_polar_frequency_per_cm": 291, "ions'_part_of_the_permittivity_33": {"linear": 23.3, "between fields of ±1 MV/cm": 23.4}}}, "monoclinic (P2₁/c)": {"mean_static_permittivity": {"r²SCAN+rVV10": 19.4, "r²SCAN": 19.9, "PBEsol": 20.3, "LDA": 19.2, "HSE06": 19.4}, "static_permittivity's_principal_values": {"r²SCAN+rVV10": [17.3, 19.8, 21.2], "r²SCAN": [17.8, 20.2, 21.7], "PBEsol": [18.1, 20.6, 22.2], "LDA": [17.0, 19.7, 20.8], "HSE06": [17.3, 20.0, 20.8]}, "mean_optical_permittivity": {"r²SCAN+rVV10": 4.55, "r²SCAN": 4.52, "PBEsol": 4.94, "LDA": 4.93, "HSE06": 4.23}, "Hill_bulk_and_shear_moduli_GPa": {"r²SCAN+rVV10": [180, 79]}, "gap_eV": {"r²SCAN+rVV10": 4.08, "r²SCAN": 4.13, "PBEsol": 3.61, "LDA": 3.58, "HSE06": 5.3}, "lattice_constants_A": {"r²SCAN+rVV10": [5.247, 5.063, 5.13], "r²SCAN": [5.265, 5.078, 5.142], "PBEsol": [5.235, 5.057, 5.127], "LDA": [5.187, 5.017, 5.088], "HSE06": [5.252, 5.072, 5.129]}, "what_explains_them_in_r²SCAN+rVV10": {"angles_deg": [90.0, 90.0, 98.2], "volume_per_cation_site_A3": 33.72, "density_g_per_cm3": 5.401, "by_element": {"Al": {"coordination": 4.7, "bond_A": 1.863, "bader_charge_e": 2.59, "mean_born_charge_e": 3.25, "shift_against_O_pm_per_MV_per_cm": 0.65}, "Zr": {"coordination": 6.4, "bond_A": 2.126, "bader_charge_e": 2.68, "mean_born_charge_e": 5.16, "shift_against_O_pm_per_MV_per_cm": 0.61}, "O": {"coordination": 3.0, "bond_A": 2.062, "bader_charge_e": -1.4, "mean_born_charge_e": -2.52}}, "largest_shear_stress_that_the_held_shape_leaves_GPa": 1.6, "vacancies'_and_guest_anions'_sites": [{"what": "anion vacancy", "bonded_sites": ["Al", "Al", "Zr"], "nearest_dopant_A": 2.0, "nearest_vacancy_A": 2.8}, {"what": "anion vacancy", "bonded_sites": ["Al", "Al", "Zr"], "nearest_dopant_A": 2.1, "nearest_vacancy_A": 2.8}, {"what": "anion vacancy", "bonded_sites": ["Al", "Zr", "Zr"], "nearest_dopant_A": 2.1, "nearest_vacancy_A": 5.4}], "effective_polar_frequency_per_cm": 338, "ions'_part_of_the_permittivity_33": {"linear": 15.5, "between fields of ±1 MV/cm": 15.5}}}}, "changes": {"from": "ZrO2, stress-free", "the polar phase's mean static permittivity": {"r²SCAN+rVV10": 0.5, "r²SCAN": 0.6, "PBEsol": 2.0, "LDA": 1.3, "HSE06": 1.3, "methods_agree_on_the_sign": "yes"}, "the polar phase's e33, in C/m²": {"r²SCAN+rVV10": 1.09, "r²SCAN": 0.93, "PBEsol": 0.27, "LDA": 1.18, "HSE06": 0.75, "methods_agree_on_the_sign": "yes"}, "the polar phase's d33 with its plane clamped, in pm/V": {"r²SCAN+rVV10": 3.21, "r²SCAN": 2.73, "PBEsol": 1.12, "LDA": 3.5, "HSE06": 2.12, "methods_agree_on_the_sign": "yes"}, "the tetragonal phase's mean static permittivity": {"r²SCAN+rVV10": -23.8, "r²SCAN": -31.1, "PBEsol": -24.3, "LDA": -14.9, "HSE06": -28.2, "methods_agree_on_the_sign": "yes"}, "the monoclinic phase's mean static permittivity": {"r²SCAN+rVV10": -0.4, "r²SCAN": -0.2, "PBEsol": -0.3, "LDA": -0.3, "HSE06": 0.2, "methods_agree_on_the_sign": "too close to tell"}}, "r²SCAN+rVV10_structure_of_the_polar_phase": {"cell_A": [[10.418, 0.0, 0.0], [0.0, 10.019, 0.0], [0.0, 0.0, 10.103]], "fractional_positions": {"Al": "0.9814 0.0140 0.9760; 0.8069 0.4820 0.7275; 0.5028 0.7451 0.7271; 0.4522 0.5349 0.5165; 0.4905 0.2558 0.2534; 0.2701 0.5170 0.7419", "Zr": "0.9802 0.9955 0.5071; 0.0138 0.7612 0.7683; 0.0206 0.7549 0.2546; 0.9745 0.4829 0.0066; 0.0029 0.5020 0.4949; 0.0132 0.2589 0.7506; 0.0164 0.2420 0.2513; 0.7578 0.9734 0.7522; 0.7696 0.9649 0.2349; 0.7444 0.7396 0.9947; 0.7317 0.7481 0.5013; 0.7663 0.4799 0.2603; 0.7512 0.2252 0.9837; 0.7405 0.2712 0.5183; 0.4893 0.0159 0.0113; 0.4882 0.9946 0.5012; 0.5101 0.7448 0.2463; 0.4660 0.4997 0.9840; 0.5070 0.2741 0.7459; 0.2702 0.9954 0.7623; 0.2690 0.9916 0.2570; 0.2377 0.7630 0.0025; 0.2296 0.7679 0.5133; 0.2670 0.4827 0.2562; 0.2345 0.2557 0.9906; 0.2445 0.2663 0.5085", "O": "0.8722 0.8728 0.8931; 0.8849 0.8575 0.6352; 0.8678 0.8510 0.3833; 0.8666 0.8184 0.1402; 0.8838 0.6112 0.8352; 0.8177 0.5886 0.5778; 0.9280 0.5847 0.3199; 0.8003 0.5626 0.0769; 0.8467 0.3651 0.8652; 0.9070 0.3729 0.6235; 0.8726 0.3546 0.3834; 0.8729 0.3357 0.1262; 0.9056 0.1142 0.8461; 0.8245 0.1069 0.5980; 0.8979 0.0970 0.3372; 0.8405 0.0681 0.0778; 0.6382 0.7973 0.8274; 0.6395 0.9037 0.6026; 0.6132 0.8928 0.3548; 0.6367 0.8873 0.0924; 0.5629 0.6522 0.5841; 0.6776 0.6462 0.3296; 0.5739 0.6376 0.0790; 0.5931 0.3591 0.9176; 0.6699 0.3850 0.6683; 0.6291 0.3384 0.3384; 0.6449 0.0949 0.8666; 0.5790 0.1630 0.5800; 0.5973 0.1652 0.1253; 0.3692 0.8792 0.8917; 0.3916 0.8578 0.6406; 0.3636 0.8583 0.3856; 0.3950 0.8654 0.1331; 0.4282 0.6137 0.8190; 0.3106 0.6036 0.5880; 0.4299 0.5882 0.3480; 0.3205 0.6038 0.0945; 0.3369 0.3874 0.8564; 0.4155 0.3829 0.6062; 0.3623 0.3425 0.3628; 0.4013 0.3587 0.1233; 0.4090 0.1311 0.8544; 0.3333 0.1045 0.5936; 0.4412 0.1004 0.3320; 0.3298 0.1047 0.0934; 0.1087 0.9040 0.8936; 0.1335 0.9017 0.6398; 0.1119 0.8944 0.3858; 0.1477 0.8748 0.1428; 0.1752 0.6501 0.8273; 0.0611 0.6681 0.5869; 0.1719 0.6435 0.3470; 0.0612 0.6512 0.0720; 0.0915 0.3813 0.8866; 0.1585 0.4040 0.6398; 0.1187 0.3844 0.3786; 0.1349 0.3828 0.1295; 0.1677 0.1532 0.8268; 0.0733 0.1623 0.5747; 0.1728 0.1470 0.3365; 0.0746 0.1377 0.0747"}}, "notes_on_the_results": {"doubts": ["In every method the polar cell lies 29 to 35% of the way from the pure phase to the tetragonal phase, so its piezoelectric constants can be far from an undistorted one's.", "The methods disagree widely on the polar phase's e33, in C/m²: from -1.29 to -0.55.", "In every method the tetragonal cell has distorted with the cell's own period, and only 55 to 62% of the Hf and Zr that could have eight bonds keep them. That can halve its permittivity."]}, "run_times": ["one phase's search with PET-MAD, and its r²SCAN+rVV10 relaxations in our DFT code, 4 runs (93 atoms): 1,826 to 4,904 s each on 8 vCPUs (AMD EPYC).", "one phase's search with PET-MAD, and its r²SCAN+rVV10 relaxations in our DFT code, 2 runs (93 atoms): 2,075 to 2,170 s each on 4 vCPUs (AMD EPYC).", "r²SCAN+rVV10 relaxations and responses to fields and strains, for 3 phases, in our DFT code (93 atoms): 2,232 s on 16 vCPUs (AMD EPYC).", "the phases relaxed again in r²SCAN, in our DFT code, with steps from PET-MAD (93 atoms): 109 s on 8 vCPUs (AMD EPYC).", "r²SCAN relaxations and responses to fields and strains, for 3 phases, in our DFT code (93 atoms): 927 s on 16 vCPUs (AMD EPYC).", "the phases relaxed again in PBEsol, in our DFT code, with steps from PET-MAD (93 atoms): 98 s on 8 vCPUs (AMD EPYC).", "PBEsol relaxations and responses to fields and strains, for 3 phases, in our DFT code (93 atoms): 626 s on 16 vCPUs (AMD EPYC).", "the phases relaxed again in LDA, in our DFT code, with steps from PET-MAD (93 atoms): 95 s on 8 vCPUs (AMD EPYC).", "LDA relaxations and responses to fields and strains, for 3 phases, in our DFT code (93 atoms): 571 s on 16 vCPUs (AMD EPYC).", "HSE06 relaxations and responses to fields and strains, for 3 phases, in our DFT code (93 atoms): 308 s on one H200."]}